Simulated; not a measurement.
{"formula": "CrPS", "space_group": "P2_13", "property": "effective masses", "method": {"name": "r²SCAN without spin–orbit coupling or phonons, as the bare bands' conductivity masses, averaged over each edge's carriers at 300 K", "program": "The DFT code and BoltzTraP2 26.3.1", "known_error": "We have no test on magnets, whose masses depend strongly on the functional."}, "notes": ["The distance to the next band is the least at one k-point, among the states within 0.1 eV of the edge.", "A density-of-states mass is that of one band with both spins which would hold as many carriers.", "The moments are held in their order, which a real crystal may have lost at 300 K. Another order, even of nearly the same energy, can halve or double a heavy mass.", "Coordinates of k are in the reciprocal axes of the conventional cell.", "The remaining notes are on the crystal's structure and ground state.", "r²SCAN can choose the wrong magnetic order, or give one to a crystal that really has none."], "caution": "The crystal's structure or ground state is in some doubt; see the notes after the results.", "structure": {"cell": {"a": 5.815}, "sites": [["Cr", "4a", 0.0014, 0.0014, 0.0014], ["P", "4a", 0.6078, 0.6078, 0.6078], ["S", "4a", 0.3942, 0.3942, 0.3942]], "relaxed_in": "r²SCAN", "starting_structure": "a calculated one from the Alexandria database"}, "values": {"electron_mass_mₑ": 2.7, "electron_density_of_states_mass_mₑ": 4.0, "effective_density_of_conduction_states_at_300_K_per_cm3": 2e+20, "conduction_bottom_at": "near k = (0.2, 0, 0)", "distance_to_the_next_conduction_band_of_its_spin_eV": 0.0, "distance_to_the_conduction_bottom_of_the_other_spin_eV": 0.07, "hole_mass_mₑ": 0.53, "hole_density_of_states_mass_mₑ": 1.9, "effective_density_of_valence_states_at_300_K_per_cm3": 6.4e+19, "valence_top_at": "near k = (0.43, 0, 0.41)", "distance_to_the_next_valence_band_of_its_spin_eV": 0.0, "distance_to_the_valence_top_of_the_other_spin_eV": 0.07}, "ground_state": {"method": "r²SCAN", "program": "dft", "energy_above_hull_meV_per_atom": 76, "magnetic_order": "ferromagnetic"}, "notes_on_the_results": {"notes": ["The remaining notes are on the crystal's structure and ground state.", "Without a U, the gap in r²SCAN of a compound with moments on an open d shell can be several times too narrow."]}, "run_times": {"this_property": ["r²SCAN single point with band energies, 6 runs (12 atoms, 250 k-points, spin-polarised): from 7 s (bands at 22 k-points) to 33 s (bands at 320 k-points) on 16 vCPUs (AMD EPYC), summing to 2.0 min.", "r²SCAN single point with band energies (12 atoms, 250 k-points, bands at 2 k-points, spin-polarised): 13 s on 4 vCPUs (AMD EPYC).", "BoltzTraP2, band interpolation and Boltzmann transport (12 atoms, 18 bands, 627 irreducible k-points): 23 s on 4 vCPUs (AMD EPYC).", "Together these used 34 vCPU-minutes."]}}